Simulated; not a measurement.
{"material": "amorphous SiO₂/largely crystalline HfO₂ with an oxide layer of 50% Ca and 50% La, at 3.6×10¹⁴ cations/cm²", "family": "thinner and thicker dipole layers between amorphous silica and largely crystalline hafnia", "design": {"dopant": "Ca", "codopant": "La", "share": 50, "cations": 4}, "added_cations_1e14_per_cm2": {"Ca": 1.81, "La": 1.81}, "method": "Learned potentials made this structure. NEP89 quenched the two films, and PET-MAD relaxed them, and then, with every mass set to 25 u, melted the middle of the stack at 5000 K, held it at 3200 K for 4.5 ps, cooled it to 1400 K in 9 ps and then to 100 K, and relaxed it. r²SCAN at 500 eV (PAW, Γ point, dipole correction) then relaxed it for up to 12 steps, towards 0.12 eV/Å. Atoms tagged 0 stayed where the potentials put them, and those tagged 2 moved as one body. The undoped stacks' and crystalline oxides' values were calculated beforehand in the DFT code, with the same PAW files. A threshold shift is the vacuum step of a blank, which is the same stack with a layer of HfO₂, less this stack's. The blank's layer has as many cations as this one. What HSE06 adds to the blank is taken from a blank with eight. No cell was tested for whether bonds still join the silica to the hafnia.", "check_against_measurements": "At this dose the method failed its check. With La, Al and Y, mean shifts from the blank were 0.165 V off, where predicting no shift gives 0.166, though the three came out in the measured order. From the stack with no layer, which wasn't the check's zero, they were 0.05 V off. The measured values were interpolated or scaled from other doses, and the other elements and quantities are unchecked at this one. No measured shift was compared for Ca. Measured with La alone, in other stacks: −55 mV for each 10¹⁴/cm² (Suarez-Segovia et al., IEEE Electron Device Letters), and −0.35 V from a cap of unknown dose (Sato et al., VLSI Symposium 2008).", "limits": "There is no silicon channel, gate metal or fixed charge, and the layer was put at the interface by hand. The potentials have no explicit long-range electrostatics. PET-MAD's energies favour large dipoles more than r²SCAN's do, so it probably exaggerates differences between layers. The slab's free faces can set its gap. The melt's height is fixed by an assumed volume for each oxide, which the added thickness mostly repeats.", "note": "This is one small glass. Its step scatters from glass to glass by 0.6 to 1.2 V, depending on the layer, so only the mean of many is a prediction. A state's shares are as the DFT code divides it among the atoms, and another division would give other shares.", "zero_of_the_shifts": "The blank only adds HfO₂ to HfO₂, which should shift nothing, yet its vacuum step lies 0.21 ± 0.05 V from that of the stack with no layer, for an unknown cause. So the zero of these shifts is unsure by about that much, and those from the blank were mostly more negative than the measured ones.", "threshold_shift_of_all_cells_V": {"mean": -0.35, "standard_error": 0.078, "cells": 127, "mean_from_the_stack_with_no_layer": -0.136}, "r2SCAN": {"vacuum_step_hafnia_less_silica_eV": -0.983, "slab_gap_eV": 4.421, "highest_filled_state_shares": {"O": 0.95, "Si": 0.0, "Hf": 0.05, "La": 0.0, "Ca": 0.0}, "lowest_empty_state_shares": {"O": 0.4, "Si": 0.0, "Hf": 0.6, "La": 0.0, "Ca": 0.0}, "threshold_shift_V": -0.446, "largest_force_left_eV_per_angstrom": 0.086, "dopants": {"Ca": {"effective_coordination_number": 4.92, "oxygen_bond_angstrom": 2.359, "share_of_its_oxygens_on_Si": 0.69, "share_of_its_oxygens_on_Hf": 0.46}, "La": {"effective_coordination_number": 4.71, "oxygen_bond_angstrom": 2.407, "share_of_its_oxygens_on_Si": 0.36, "share_of_its_oxygens_on_Hf": 0.64}}, "Si_O_Si_bridges": 43, "oxygens_on_one_Si": 10, "O_O_bonds": 0}, "structure_from_the_learned_potentials": {"cell_angstrom": [10.5, 10.5, 28.0], "elements": "O O O O O Si Si O O O O O O O Si O O Si O O O Si Si Si Si O O Si O O O Si O Si O O O O O O O Si O O O Si O Si O O Si Si O O Si O Si O O Si Si O O O Si O Si O O Si O Si O O O O Hf Hf O Hf Hf O O O O O O O O Hf O O Hf Hf O Hf O Hf Hf O O O Hf O Hf Hf O Hf O Hf O O O O Hf O Hf Hf O Hf O Hf O Hf O O O O O O O O O O O O O O O Hf Hf Hf O O O O La La O Ca Ca O O", "tags": "000100001100000111100001011101001111100100100110101111101101001110011110211212212211111222212122211111211222112122121222111211122212112221212112111111111", "positions_angstrom": [[8.595, 2.858, 5.282], [7.49, 2.323, 7.593], [4.572, 2.184, 7.877], [4.48, 6.555, 11.619], [8.938, 7.068, 8.534], [7.246, 3.088, 6.184], [4.482, 1.883, 6.288], [7.182, 4.684, 6.466], [8.039, 2.998, 11.711], [5.615, 8.801, 12.342], [0.291, 10.341, 7.947], [3.583, 8.041, 5.831], [9.866, 8.601, 6.241], [5.073, 6.066, 6.395], [10.054, 2.414, 5.885], [10.06, 4.815, 11.665], [2.073, 5.377, 12.164], [4.176, 1.625, 9.349], [3.271, 1.729, 12.43], [5.875, 2.416, 5.604], [7.478, 7.368, 6.432], [3.532, 6.531, 6.435], [8.811, 2.454, 8.515], [4.84, 7.467, 12.911], [6.568, 6.095, 6.969], [8.908, 3.767, 9.428], [2.55, 1.208, 9.228], [4.586, 2.533, 12.099], [2.935, 6.519, 7.955], [3.419, 4.83, 9.976], [10.207, 0.818, 5.547], [3.209, 9.513, 6.418], [4.346, 4.118, 12.461], [0.682, 9.02, 11.312], [0.472, 7.424, 11.71], [0.817, 9.931, 12.606], [8.999, 1.144, 9.432], [2.65, 5.409, 5.621], [6.499, 6.269, 8.59], [4.849, 2.554, 10.459], [4.184, 0.282, 6.043], [2.167, 3.931, 6.162], [1.05, 5.793, 9.716], [8.343, 9.506, 8.06], [10.048, 2.59, 7.495], [7.66, 6.814, 9.605], [5.942, 1.981, 12.822], [9.527, 10.202, 8.957], [7.853, 5.667, 10.744], [0.786, 3.398, 5.459], [3.605, 5.207, 11.54], [3.453, 0.97, 15.85], [10.015, 9.384, 10.253], [2.153, 9.239, 10.506], [0.744, 5.866, 11.311], [2.064, 4.099, 7.796], [2.942, 10.108, 9.385], [3.409, 8.011, 13.464], [1.741, 9.798, 5.823], [8.677, 4.272, 10.945], [8.673, 8.107, 7.265], [3.147, 9.31, 8.021], [8.231, 8.519, 12.796], [7.286, 0.198, 11.51], [7.168, 9.077, 11.75], [3.262, 2.797, 5.757], [2.335, 5.307, 8.867], [7.248, 8.192, 10.359], [4.474, 0.034, 9.874], [7.494, 1.581, 12.426], [4.792, 7.987, 16.727], [0.245, 10.005, 6.357], [3.938, 2.718, 22.651], [5.567, 2.729, 19.043], [10.292, 3.382, 14.757], [1.496, 2.717, 22.711], [9.162, 1.454, 18.36], [2.646, 4.466, 22.286], [9.146, 7.966, 20.697], [1.089, 6.577, 17.176], [0.057, 6.216, 21.187], [9.186, 9.722, 22.647], [7.878, 6.036, 17.777], [10.454, 6.113, 15.511], [8.005, 5.622, 15.058], [4.857, 9.718, 18.871], [10.188, 0.9, 16.701], [9.186, 2.721, 22.649], [6.744, 2.719, 22.704], [2.644, 0.966, 22.285], [6.425, 0.969, 20.886], [10.296, 9.999, 19.021], [7.892, 4.468, 22.278], [9.355, 4.469, 16.052], [1.496, 9.715, 22.71], [0.059, 2.718, 21.181], [9.148, 0.975, 20.693], [3.028, 8.333, 15.425], [4.219, 1.267, 18.562], [2.264, 8.304, 17.619], [5.389, 6.182, 19.071], [0.027, 6.279, 19.035], [2.645, 7.965, 22.287], [2.628, 0.403, 17.221], [3.97, 7.527, 18.586], [5.307, 6.219, 21.177], [6.421, 4.469, 20.887], [7.892, 7.968, 22.279], [8.337, 3.359, 17.609], [1.712, 4.105, 18.832], [3.898, 0.969, 20.699], [3.689, 10.238, 14.826], [6.745, 6.219, 22.702], [3.938, 9.721, 22.656], [8.863, 7.549, 18.626], [3.896, 7.972, 20.7], [0.85, 9.857, 17.329], [7.895, 0.969, 22.276], [1.174, 0.968, 20.895], [0.06, 9.716, 21.18], [7.483, 0.685, 17.721], [6.617, 4.43, 18.362], [2.922, 2.704, 18.486], [5.308, 2.718, 21.178], [5.55, 6.703, 14.113], [4.919, 1.078, 16.646], [0.142, 2.75, 19.124], [1.172, 4.469, 20.9], [1.498, 6.216, 22.717], [3.941, 6.219, 22.653], [10.075, 8.126, 17.136], [6.746, 9.719, 22.705], [7.32, 8.391, 15.914], [7.326, 8.717, 18.624], [9.143, 4.474, 20.694], [3.894, 4.472, 20.697], [9.186, 6.218, 22.658], [5.71, 4.822, 16.735], [1.173, 7.963, 20.898], [6.38, 9.649, 17.26], [5.307, 9.719, 21.181], [6.43, 6.487, 15.864], [1.148, 9.188, 15.355], [6.423, 7.97, 20.888], [0.835, 4.474, 17.092], [2.535, 6.431, 15.692], [9.33, 7.937, 14.622], [0.205, 1.187, 14.259], [8.539, 1.218, 13.583], [1.96, 4.335, 14.847], [3.45, 10.118, 12.515], [2.6, 2.174, 15.242], [2.659, 5.939, 18.511]]}, "structure_after_r2SCAN": {"cell_angstrom": [10.5, 10.5, 28.0], "elements": "O O O O O Si Si O O O O O O O Si O O Si O O O Si Si Si Si O O Si O O O Si O Si O O O O O O O Si O O O Si O Si O O Si Si O O Si O Si O O Si Si O O O Si O Si O O Si O Si O O O O Hf Hf O Hf Hf O O O O O O O O Hf O O Hf Hf O Hf O Hf Hf O O O Hf O Hf Hf O Hf O Hf O O O O Hf O Hf Hf O Hf O Hf O Hf O O O O O O O O O O O O O O O Hf Hf Hf O O O O La La O Ca Ca O O", "tags": "000100001100000111100001011101001111100100100110101111101101001110011110211212212211111222212122211111211222112122121222111211122212112221212112111111111", "positions_angstrom": [[8.595, 2.858, 5.282], [7.49, 2.323, 7.593], [4.572, 2.184, 7.877], [4.483, 6.582, 11.572], [8.938, 7.068, 8.534], [7.246, 3.088, 6.184], [4.482, 1.883, 6.288], [7.182, 4.684, 6.466], [8.011, 3.042, 11.695], [5.627, 8.845, 12.278], [0.291, 10.341, 7.947], [3.583, 8.041, 5.831], [9.866, 8.601, 6.241], [5.073, 6.066, 6.395], [10.054, 2.414, 5.885], [10.072, 4.822, 11.64], [2.087, 5.404, 12.152], [4.187, 1.638, 9.353], [3.265, 1.766, 12.313], [5.875, 2.416, 5.604], [7.478, 7.368, 6.432], [3.532, 6.531, 6.435], [8.811, 2.454, 8.515], [4.854, 7.514, 12.847], [6.568, 6.095, 6.969], [8.898, 3.778, 9.416], [2.559, 1.223, 9.226], [4.601, 2.564, 12.065], [2.935, 6.519, 7.955], [3.413, 4.819, 9.97], [10.207, 0.818, 5.547], [3.209, 9.513, 6.418], [4.362, 4.145, 12.439], [0.686, 9.031, 11.298], [0.482, 7.438, 11.707], [0.796, 9.961, 12.576], [9.011, 1.148, 9.434], [2.65, 5.409, 5.621], [6.499, 6.269, 8.59], [4.899, 2.579, 10.43], [4.184, 0.282, 6.043], [2.167, 3.931, 6.162], [1.056, 5.811, 9.709], [8.343, 9.506, 8.06], [10.048, 2.59, 7.495], [7.656, 6.834, 9.596], [5.937, 1.997, 12.813], [9.527, 10.202, 8.957], [7.867, 5.702, 10.743], [0.786, 3.398, 5.459], [3.617, 5.229, 11.519], [3.521, 1.09, 15.738], [10.01, 9.373, 10.242], [2.152, 9.253, 10.492], [0.752, 5.882, 11.302], [2.064, 4.099, 7.796], [2.945, 10.122, 9.375], [3.435, 8.084, 13.397], [1.741, 9.798, 5.823], [8.675, 4.297, 10.929], [8.673, 8.107, 7.265], [3.147, 9.31, 8.021], [8.256, 8.572, 12.708], [7.28, 0.247, 11.463], [7.172, 9.123, 11.69], [3.262, 2.797, 5.757], [2.335, 5.307, 8.867], [7.235, 8.226, 10.308], [4.477, 0.046, 9.872], [7.49, 1.613, 12.4], [4.849, 8.11, 16.625], [0.245, 10.005, 6.357], [3.967, 2.853, 22.542], [5.623, 2.857, 18.935], [10.341, 3.513, 14.681], [1.526, 2.853, 22.602], [9.217, 1.6, 18.24], [2.675, 4.602, 22.176], [9.175, 8.102, 20.588], [1.133, 6.717, 17.101], [0.086, 6.351, 21.078], [9.216, 9.857, 22.538], [7.918, 6.181, 17.684], [10.52, 6.24, 15.43], [8.072, 5.763, 14.969], [4.903, 9.847, 18.762], [10.263, 1.041, 16.598], [9.215, 2.856, 22.54], [6.774, 2.854, 22.595], [2.674, 1.102, 22.176], [6.455, 1.104, 20.777], [10.348, 10.133, 18.919], [7.921, 4.604, 22.169], [9.407, 4.604, 15.966], [1.525, 9.85, 22.601], [0.088, 2.854, 21.072], [9.178, 1.11, 20.584], [3.09, 8.452, 15.361], [4.268, 1.403, 18.452], [2.32, 8.445, 17.527], [5.433, 6.318, 18.962], [0.054, 6.418, 18.931], [2.674, 8.101, 22.178], [2.697, 0.526, 17.108], [4.02, 7.669, 18.492], [5.336, 6.354, 21.068], [6.45, 4.604, 20.778], [7.922, 8.103, 22.17], [8.395, 3.494, 17.513], [1.767, 4.239, 18.741], [3.927, 1.104, 20.59], [3.77, 10.341, 14.734], [6.774, 6.355, 22.593], [3.968, 9.856, 22.547], [8.903, 7.703, 18.522], [3.926, 8.108, 20.591], [0.907, 9.995, 17.235], [7.924, 1.104, 22.167], [1.203, 1.103, 20.786], [0.09, 9.852, 21.071], [7.563, 0.808, 17.571], [6.658, 4.562, 18.27], [2.979, 2.845, 18.377], [5.337, 2.854, 21.069], [5.582, 6.759, 14.039], [4.976, 1.226, 16.537], [0.199, 2.883, 19.018], [1.201, 4.605, 20.79], [1.527, 6.352, 22.608], [3.97, 6.354, 22.544], [10.128, 8.271, 17.047], [6.775, 9.855, 22.596], [7.38, 8.515, 15.812], [7.363, 8.864, 18.521], [9.172, 4.61, 20.585], [3.923, 4.608, 20.588], [9.216, 6.353, 22.549], [5.767, 4.933, 16.637], [1.203, 8.098, 20.789], [6.433, 9.784, 17.143], [5.336, 9.855, 21.072], [6.496, 6.602, 15.783], [1.203, 9.325, 15.276], [6.452, 8.105, 20.779], [0.888, 4.608, 17.002], [2.59, 6.56, 15.626], [9.406, 8.074, 14.536], [0.259, 1.31, 14.169], [8.56, 1.258, 13.536], [2.011, 4.464, 14.82], [3.511, 10.165, 12.446], [2.644, 2.272, 15.117], [2.703, 6.078, 18.423]]}, "run_times": ["melt and quench of 2 cells with the learned potential PET-MAD, 64 runs (153 atoms): 2,078 to 5,791 s each on 4 vCPUs (AMD EPYC, Intel Xeon).", "r²SCAN relaxation, 127 runs (153 atoms): 92 to 796 s each on 16 vCPUs (AMD EPYC, Intel Xeon).", "HSE06 single point, 4 runs (153 atoms): 467 to 1,190 s each on 16 vCPUs (AMD EPYC, Intel Xeon)."]}